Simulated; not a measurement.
{"series": "Loss of thf from M(NMe2)4(thf) as a neutral molecule, in the gas", "what_changes": "the central atom, M", "about": "These values are gathered from the members' own records, and the series may have further members that aren't given here. A pair of members is compared in the methods that have both. The methods disagree on it if two put it in opposite orders, each by more than any stated margin, and it's otherwise too close to tell if one is within that margin. Signs are counted likewise. A percentage is null where the mean size is within the margin. Agreement between methods doesn't show that they're right.", "quantities": [{"quantity": "the reaction's enthalpy at 298 K, in kJ/mol", "methods_and_checks": ["Single points, in Gaussian bases, on PBE0-D3(BJ) structures, with shared vibrational and spin–orbit terms. CCSD(T) is in a triple-zeta basis, with MP2's correction to quadruple zeta. A member may never have been made. The check that follows covers only the members that are marked as within it. On 25 measured binding enthalpies of neutral ligands (mostly CO on transition metals, and amines and ethers on group 13), ωB97M-V is off by a mean of 13 kJ/mol (12%), and misses the marks that were set beforehand."], "members": [{"member": "Ti(NMe2)4(thf)", "note": "In the lowest form found, thf is only loosely held, over 1.3 times the sum of the covalent radii from the centre.", "ωB97M-V": 21.5, "PBE0-D3(BJ)": 20.4, "r²SCAN-D4": 18.9, "ωB97M(2)": 20.0}, {"member": "Zr(NMe2)4(thf)", "ωB97M-V": 57.2, "PBE0-D3(BJ)": 46.6, "r²SCAN-D4": 47.9, "ωB97M(2)": 54.2}, {"member": "Hf(NMe2)4(thf)", "ωB97M-V": 56.7, "PBE0-D3(BJ)": 44.7, "r²SCAN-D4": 47.2, "ωB97M(2)": 55.0}], "agreement": {"margin": 4.0, "all methods": {"on_each_member's_sign": {"agree": 3, "disagree": 0}, "on_each_pair's_order": {"agree": 2, "disagree": 0, "too_close_to_tell": 1}}, "PBE0-D3(BJ) against ωB97M-V": {"on_each_member's_sign": {"agree": 3, "disagree": 0}, "on_each_pair's_order": {"agree": 2, "disagree": 0, "too_close_to_tell": 1}, "mean_difference": -7.9, "mean_absolute_difference_as_percent_of_the_mean_size": 17.5, "mean_absolute_difference_in_changes_between_members_as_percent_of_their_mean_size": 30.5}, "r²SCAN-D4 against ωB97M-V": {"on_each_member's_sign": {"agree": 3, "disagree": 0}, "on_each_pair's_order": {"agree": 2, "disagree": 0, "too_close_to_tell": 1}, "mean_difference": -7.13, "mean_absolute_difference_as_percent_of_the_mean_size": 15.8, "mean_absolute_difference_in_changes_between_members_as_percent_of_their_mean_size": 19.3}, "ωB97M(2) against ωB97M-V": {"on_each_member's_sign": {"agree": 3, "disagree": 0}, "on_each_pair's_order": {"agree": 2, "disagree": 0, "too_close_to_tell": 1}, "mean_difference": -2.07, "mean_absolute_difference_as_percent_of_the_mean_size": 4.6, "mean_absolute_difference_in_changes_between_members_as_percent_of_their_mean_size": 4.2}}}, {"quantity": "the length of the bond that breaks, in Å", "methods_and_checks": ["Relaxed in PBE0-D3(BJ), in the DFT code. On 33 measured gas-phase bond lengths, PBE0-D3(BJ) is off by a mean of 0.009 Å (0.5%), and passes the marks that were set beforehand."], "members": [{"member": "Zr(NMe2)4(thf)", "PBE0-D3(BJ)": 2.491}, {"member": "Hf(NMe2)4(thf)", "PBE0-D3(BJ)": 2.464}]}]}